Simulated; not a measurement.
{"reaction": "SbMe2(NEtMe) → SbMe2 + NEtMe", "what": "Loss of NEtMe from (ethylmethylamido)dimethylantimony as a radical, in the gas", "ligands": {"Me": "methyl", "NEtMe": "ethylmethylamido"}, "about": "Each species is calculated as one uncharged molecule in vacuum, in its lowest form found, whatever its form in a real solid, liquid or vapour. Molecules are chosen to fill series, and some have never been made.", "series": ["Loss of NEtMe from MMe2(NEtMe) as a radical, in the gas", "Loss of X from SbMe2X as a radical, in the gas", "Loss of NEtMe from Sb(NEtMe)Z2 as a radical, in the gas"], "method": {"program": "The DFT code, in Gaussian basis sets, with all electrons and scalar relativity (X2C).", "structures": "Shapes, conformers and spins were searched with the learned potential OrbMol-v2. The lowest few of each spin were then relaxed in PBE0-D3(BJ), which also gave the harmonic vibrations. That used x2c-TZVPPall on C and H, and the energies' basis on other atoms.", "energies": "Single points on those structures, each with a search for lower electronic states, in x2c-TZVPPall (quadruple zeta from K on) with added diffuse functions, and with no counterpoise correction. Open shells are unrestricted, and so is a singlet where that lowers it. Each species has the spin that is lowest in ωB97M-V, which is the main method. ωB97M(2) is a double hybrid.", "CCSD(T)": "On restricted Hartree–Fock orbitals, in x2c-TZVPPall, plus MP2's change on going to x2c-QZVPPall with added diffuse functions. Hf to Hg instead have cc-pwCVTZ-PP and cc-pwCVQZ-PP, with core potentials. The valence is correlated, with any shells just under it, and the rest is frozen. It isn't extrapolated to a complete basis.", "thermal_terms": "An ideal gas at 1 bar, of rigid rotors with PBE0-D3(BJ)'s unscaled harmonic vibrations. The entropy of modes under about 100 cm⁻¹ is damped by Grimme's formula. Only one conformer counts, so entropies and free energies of floppy molecules are rough. All the methods share these terms, and the spin–orbit shift.", "charges_and_bond_orders": "Intrinsic charges and spin populations come from the DFT code's own form of intrinsic atomic orbitals, and bond orders are Wiberg–Mayer indices in similar orbitals.", "spin_orbit_coupling": "Its shift is that of self-consistent two-component PBE0, in a triple-zeta basis with spin–orbit core potentials on heavy atoms. A light degenerate radical has its first-order lowering instead, and a free F, Cl or Br atom has its hydride's shift plus that lowering (an atom's from the DFT code's built-in PBE atom)."}, "check_against_measurements": "This reaction counts as unchecked, as the check had too few cases like it. On 36 measured main-group bond enthalpies (nearly all to H, halogens or alkyls, and none of them to Ga or In), ωB97M-V is off by a mean of 10 kJ/mol (3.1%), and passes the marks that were set beforehand.", "check_of_the_search": "Of 139 random reactions that were searched again, with 2.5 times the effort and other random starts, 0 of 263 species and 2 of 32 saddles came out over 4 kJ/mol lower. The largest fall in a barrier was 41 kJ/mol (13%). The reaction enthalpies moved by a mean of 0.1 kJ/mol (0.04%). That leaves out 1 whose repeat hadn't ended.", "products_less_reactants": {"enthalpy_at_298_K_kJ_per_mol": {"ωB97M-V": 217.1, "PBE0-D3(BJ)": 207.8, "r²SCAN-D4": 194.2, "ωB97M(2)": 228.3, "CCSD(T)": 224.9}, "agreement": "The 5 values agree on its sign. They span 34 kJ/mol, or 16% of ωB97M-V's.", "its_parts_kJ_per_mol": {"ωB97M-V electronic energy": 229.4, "spin–orbit shift": -1.0, "PBE0-D3(BJ) zero-point energy": -13.3, "heating to 298 K": 1.9}, "PBE0-D3(BJ)_entropy_at_298_K_J_per_mol_K": 189, "ωB97M-V_Gibbs_energy_at_1_bar_kJ_per_mol": {"298 K": 161, "500 K": 122, "700 K": 84}, "D3(BJ)_dispersion's_part_of_PBE0's_value_kJ_per_mol": 19.5}, "the_broken_bond_in_PBE0-D3(BJ)": {"ligand": "NEtMe", "distances_Å": {"Sb–N": 2.038}, "bond_order": 0.85, "relaxed_force_constant_N_per_m": 243, "ligand's_intrinsic_charge_e": -0.35, "ligand's_Bader_charge_e": -0.53, "electronic_energy_to_part_the_unrelaxed_fragments_kJ_per_mol": 230, "their_relaxation_afterwards_kJ_per_mol": {"the rest": -1, "the ligand": -10}}, "ceilings_on_the_rate": {"method": "A rough ceiling, as no path was searched: the equilibrium constant, times the rate at which the two products would rejoin if every collision of hard spheres 5 Å across did so, and at most kT/h. A barrier to rejoining, a change of spin or the need to line up makes the real rate lower, perhaps by powers of ten. It's the forward rate alone, in the high-pressure limit, so a small molecule at a reactor's pressure can be far slower, and a surface far faster. The rates aren't checked against measurements, and an error of 10 kJ/mol changes one 8-fold at 300 °C. The methods share their entropies, whose error can be tenfold too, and isn't in the spread.", "200 °C": {"log10_of_the_rate_per_s": {"ωB97M-V": -4.3, "PBE0-D3(BJ)": -3.2, "r²SCAN-D4": -1.7, "ωB97M(2)": -5.5, "CCSD(T)": -5.1}, "spread_across_methods_in_powers_of_ten": 3.8, "in_ωB97M-V": {"set_by": "the products' parting", "ΔH_kJ_per_mol": 215, "log10_of_the_prefactor_of_exp(−ΔH/RT)_per_s": 19.5}}, "300 °C": {"log10_of_the_rate_per_s": {"ωB97M-V": -0.1, "PBE0-D3(BJ)": 0.7, "r²SCAN-D4": 2.0, "ωB97M(2)": -1.1, "CCSD(T)": -0.8}, "spread_across_methods_in_powers_of_ten": 3.1, "in_ωB97M-V": {"set_by": "the products' parting", "ΔH_kJ_per_mol": 214, "log10_of_the_prefactor_of_exp(−ΔH/RT)_per_s": 19.4}}, "400 °C": {"log10_of_the_rate_per_s": {"ωB97M-V": 2.8, "PBE0-D3(BJ)": 3.5, "r²SCAN-D4": 4.6, "ωB97M(2)": 1.9, "CCSD(T)": 2.2}, "spread_across_methods_in_powers_of_ten": 2.6, "in_ωB97M-V": {"set_by": "the products' parting", "ΔH_kJ_per_mol": 213, "log10_of_the_prefactor_of_exp(−ΔH/RT)_per_s": 19.3}}}, "species": [{"species": "SbMe2(NEtMe)", "name": "(ethylmethylamido)dimethylantimony", "formula": "C5H14NSb", "spin": "singlet", "starts_relaxed": {"by the learned potential": 32, "by DFT, until clearly higher": 3}, "in_PBE0-D3(BJ)": {"bonds_to_the_centre": [{"ligand": "Me", "count": 1, "distances_Å": {"Sb–C": 2.15}, "bond_order": 0.93, "relaxed_force_constant_N_per_m": 210, "ligand's_intrinsic_charge_e": -0.25}, {"ligand": "Me", "count": 1, "distances_Å": {"Sb–C": 2.161}, "bond_order": 0.91, "relaxed_force_constant_N_per_m": 200, "ligand's_intrinsic_charge_e": -0.26}, {"ligand": "NEtMe", "count": 1, "distances_Å": {"Sb–N": 2.038}, "bond_order": 0.85, "relaxed_force_constant_N_per_m": 243, "ligand's_intrinsic_charge_e": -0.35}], "angles_degrees": {"C–Sb–C": [94], "C–Sb–N": [96, 100]}, "centre's_charge_e": {"intrinsic": 0.87, "Bader": 1.27}, "dipole_moment_D": 0.69, "highest_filled_level_eV": -5.93, "orbital_gap_eV": 5.65, "zero_point_energy_kJ_per_mol": 478.7, "entropy_at_298_K_J_per_mol_K": 447, "strongest_harmonic_infrared_bands_[cm⁻¹,km/mol]": [[1019, 67], [1240, 50], [2971, 73], [2998, 72], [3109, 70]], "atoms_Å": "Sb 0.000 0.000 0.000; C -1.247 1.552 0.811; H -0.861 1.839 1.790; H -1.253 2.427 0.163; H -2.261 1.173 0.925; C 1.598 1.362 -0.511; H 1.204 2.218 -1.058; H 2.073 1.712 0.406; H 2.344 0.853 -1.121; C 0.559 -1.503 -3.245; C -0.779 -1.336 -2.534; N -0.955 -0.101 -1.798; C -1.034 1.071 -2.632; H 0.734 -0.702 -3.966; H 0.595 -2.451 -3.786; H 1.383 -1.496 -2.527; H -1.590 -1.411 -3.271; H -0.919 -2.171 -1.839; H -1.811 0.930 -3.394; H -0.102 1.324 -3.159; H -1.321 1.942 -2.040"}}, {"species": "SbMe2", "name": "dimethylantimony", "formula": "C2H6Sb", "spin": "doublet", "⟨S²⟩_in_ωB97M-V": 0.754, "starts_relaxed": {"by the learned potential": 16, "by DFT, until clearly higher": 1}, "in_PBE0-D3(BJ)": {"bonds_to_the_centre": [{"ligand": "Me", "count": 2, "distances_Å": {"Sb–C": 2.16}, "bond_order": 0.97, "relaxed_force_constant_N_per_m": 205, "ligand's_intrinsic_charge_e": -0.23}], "angles_degrees": {"C–Sb–C": [93]}, "centre's_charge_e": {"intrinsic": 0.46, "Bader": 0.7}, "centre's_intrinsic_spin_population": 1.01, "dipole_moment_D": 0.82, "highest_filled_level_eV": -5.53, "orbital_gap_eV": 3.17, "zero_point_energy_kJ_per_mol": 187.7, "entropy_at_298_K_J_per_mol_K": 322, "strongest_harmonic_infrared_bands_[cm⁻¹,km/mol]": [[522, 40], [838, 24], [1455, 16], [3054, 23], [3163, 12]], "atoms_Å": "Sb 0.000 0.000 0.000; C 1.793 -0.312 -1.163; H 2.605 0.291 -0.754; H 2.077 -1.364 -1.120; H 1.621 -0.027 -2.200; C 0.912 -0.697 1.830; H 0.193 -0.646 2.646; H 1.244 -1.728 1.705; H 1.774 -0.073 2.070"}}, {"species": "NEtMe", "name": "ethylmethylaminyl radical", "formula": "C3H8N", "smiles": "CC[N]C", "spin": "doublet", "⟨S²⟩_in_ωB97M-V": 0.754}], "run_times": ["search over shapes, conformers and spins, with the learned potential OrbMol-v2, 3 runs (9 to 21 atoms): 22 to 123 s each on 4 vCPUs (AMD EPYC, Intel Xeon).", "PBE0-D3(BJ) relaxations and vibrations, in the DFT code (21 atoms): 322 s on 8 vCPUs (AMD EPYC).", "single points in four functionals, with PBE0's charges and bond orders, in the DFT code (21 atoms): 186 s on 8 vCPUs (AMD EPYC).", "PBE0-D3(BJ) relaxations and vibrations, in the DFT code, 2 runs (9 to 12 atoms): 32 to 82 s each on 4 vCPUs (AMD EPYC).", "single points in four functionals, with PBE0's charges and bond orders, in the DFT code, 2 runs (9 to 12 atoms): 47 to 71 s each on 4 vCPUs (AMD EPYC).", "PBE0 single points without and with spin–orbit coupling, in the DFT code (21 atoms): 17 s on 8 vCPUs (AMD EPYC).", "CCSD(T) in a triple-zeta basis, and MP2 in a quadruple-zeta one, in the DFT code (21 atoms): 256 s on 32 vCPUs (AMD EPYC).", "PBE0 single points without and with spin–orbit coupling, in the DFT code, 2 runs (9 to 12 atoms): 20 to 33 s each on 4 vCPUs (AMD EPYC).", "CCSD(T) in a triple-zeta basis, and MP2 in a quadruple-zeta one, in the DFT code, 2 runs (9 to 12 atoms): 71 to 94 s each on 8 vCPUs (AMD EPYC, Intel Xeon).", "PBE0-D3(BJ) single points of the two unrelaxed fragments, in the DFT code (9 atoms): 11 s on 4 vCPUs (AMD EPYC)."]}